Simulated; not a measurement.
{"formula": "Sc6BiAs2P3", "space_group": "C2/m", "property": "band gap", "method": {"name": "HSE06, without phonons or spin–orbit coupling, but for the values that name the coupling", "program": "dft", "known_error": "In our tests HSE06 closed several narrow gaps, of up to 0.3 eV, and an optical one of 0.75 eV. A zero can also be false where the real crystal has a lower symmetry."}, "values": {"band_gap_eV": 0.0, "band_gap_with_spin_orbit_eV": 0.0}, "structure": {"cell": {"a": 16.929, "b": 3.854, "c": 7.806, "beta": 103.59}, "sites": [["Sc", "4i", 0.167, 0, 0.5874], ["Sc", "4i", 0.1764, 0, 0.0847], ["Sc", "4i", 0.4987, 0, 0.2742], ["Bi", "2a", 0, 0, 0], ["As", "4i", 0.3329, 0, 0.6657], ["P", "2c", 0, 0, 0.5], ["P", "4i", 0.3346, 0, 0.1683]], "relaxed_in": "r²SCAN", "starting_structure": "a calculated one from the Alexandria database"}, "ground_state": {"method": "r²SCAN", "program": "dft", "energy_above_hull_meV_per_atom": 41, "band_gap_eV": 0.0, "band_gap_with_spin_orbit_eV": 0.0, "magnetic_order": "none"}, "notes_on_the_results": {"notes": ["When HSE06 is made self-consistent with spin–orbit coupling, there is still no gap."]}, "run_times": {"this_property": ["HSE06 single point with band energies (12 atoms, 80 k-points, bands at 4 k-points): 47 s on 16 vCPUs (AMD EPYC).", "r²SCAN+SOC single point with band energies (12 atoms, 135 k-points, with a search for the band edges over many further k-points): 20 s on 16 vCPUs (AMD EPYC).", "HSE06+SOC single point with band energies (12 atoms, 80 k-points, bands at 2 k-points): 4.8 min on 32 vCPUs (AMD EPYC).", "Together these used 2.9 vCPU-hours."]}}